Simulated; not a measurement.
{"formula": "CoGeTeO6", "space_group": "P-31c", "property": "refractive index and optical absorption", "method": {"name": "r²SCAN+U by independent particles, moved to HSE06's gap, without excitons, local fields, phonons or spin–orbit coupling", "program": "dft", "known_error": "We have no test on magnets, and in our tests on 54 other crystals with direct gaps over 1.2 eV, it missed the refractive index measured below the gap by 3% on average."}, "notes": ["In a magnet one shift for all transitions is crude, and those within an ion's own shell, which colour many such crystals, are missing. If p, d or f levels of Te form a band edge, spin–orbit coupling mixes them, which can brighten a weak or forbidden transition, though not one that parity forbids, and can shrink the spread between polarisations.", "The onsets share the error of HSE06's gap. In our tests on 44 magnetic insulators of 3d metals, HSE06 missed the measured gap, mostly an edge of absorption, by 0.7 eV on average, and was usually too wide.", "The remaining notes are on the crystal's structure and ground state.", "In our tests on oxides, the gap in r²SCAN with a U missed measured ones by 0.5 eV on average, and was about as often too wide as too narrow.", "r²SCAN+U can choose the wrong magnetic order, or give one to a crystal that really has none."], "values": {"refractive_index_at_long_wavelengths": 1.96, "electronic_permittivity": 3.85, "refractive_index_at_589_nm": 2.0, "refractive_index_at_589_nm_by_polarisation": {"across c": 2.02, "along c": 1.95}, "birefringence_at_long_wavelengths": 0.074, "birefringence_at_589_nm": 0.074, "abbe_number": 35, "onset_of_direct_absorption_at_1_per_μm_eV": 4.16, "onset_above_band_gap_eV": 0.62, "onset_of_direct_absorption_at_10_per_μm_eV": 4.97, "direct_absorption_at_589_nm_per_μm": 0, "efficiency_of_an_ideal_solar_cell_0.5_μm_thick_by_direct_absorption_percent": 0.0}, "structure": {"cell": {"a": 4.988, "c": 9.003}, "sites": [["Co", "2b", 0, 0, 0], ["Ge", "2c", "1/3", "2/3", 0.25], ["Te", "2d", "2/3", "1/3", 0.25], ["O", "12i", 0.0049, 0.3599, 0.1346]], "relaxed_in": "r²SCAN+U (U = 2.3 eV on Co)", "starting_structure": "a calculated one from the Alexandria database"}, "ground_state": {"method": "r²SCAN+U", "program": "dft", "energy_above_hull_meV_per_atom": 16, "magnetic_order": "antiferromagnetic"}, "notes_on_the_results": {"notes": ["Every transition is moved up by 0.78 eV, which makes the least direct gap 3.60 eV, as in HSE06. The band gap in HSE06 is 3.54 eV, and without phonons nothing is absorbed between the two.", "The transition across r²SCAN+U's least direct gap, at Γ, is forbidden or nearly so: its Kane energy 2|p|²/m is under 0.01 eV. The first transition at that point whose mean Kane energy is 1 eV or more lies 0.54 eV higher.", "Direct absorption that is under 1 per μm, but can still matter in a thick piece, begins at the least direct gap of 3.60 eV.", "Some polarisation reaches 1 per μm at 4.09 eV, and at 4.43 eV all of them do, a spread of 0.33 eV. By axis, it is first reached at 4.43 eV across c and 4.09 eV along c.", "Up to 11 eV, the mean ε₂, smoothed, has a peak of 2.3 at 6.4 eV."]}, "run_times": {"this_property": ["HSE06 single point with band energies (18 atoms, 48 k-points, bands at 2 k-points, spin-polarised): 62 s on 16 vCPUs (AMD EPYC).", "r²SCAN+U single point with independent-particle optics, 2 runs (18 atoms, 256 k-points, spin-polarised): 32 s (1 k-point for the optics, 37 empty bands) and 13 min (57 empty bands) on 16 vCPUs (AMD EPYC).", "Together these used 3.8 vCPU-hours."]}}